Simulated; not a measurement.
{"formula": "Ca2MnRh3As4", "space_group": "P-4m2", "property": "orbital make-up of the electronic states", "method": {"name": "r²SCAN, with Löwdin's projections of the states", "program": "our DFT code", "known_error": "In our tests on 61 crystals, our DFT code and VASP agreed within 0.05 eV on a centre and 1 point on a share nine times in ten, but another choice of orbitals often changes a share by 10 to 60% of itself, and typically moves a centre by 0.1 eV, or by 0.3 for an early metal's d and 0.7 for a metal's p."}, "notes": ["Our DFT code projects the states on free atoms' orbitals, made orthogonal by Löwdin's method, and our own script averages over energy, so counts and shares are approximate.", "A shell's centre is the mean energy of the middle 80% of its filled states, over all its element's atoms, and its marks are the means around their 10% and 90% points. Its count includes its share of the bonds, so a formally empty shell has one too.", "Energies are from the Fermi level, and states are counted down to −12 eV, or −17 for As 4s and As 4p. A shell may have gaps between its marks, so its centre is a mean and needn't be a level. Weight in a distant band can pull a mark far out, and the centre too.", "Densities of states are of both spins, and are converged to about 5%, except beside narrow peaks and in dips. Those at the Fermi level are averaged over about 0.1 eV, so beside a steep edge they take in its tail.", "The rest of the states lies in shells that aren't named, such as most elements' outer s, or in no orbital, as between the atoms. Most metals' empty p shells aren't projected on, so their neighbours' counts and shares take in part of that weight.", "The empty d shell of Ca is projected on for the shares, and not for the counts.", "The d shell of Ca is wide enough to take in part of the neighbours' states, so its weight at the Fermi level can be too high.", "The remaining notes are on the crystal's structure and ground state.", "r²SCAN can give a metal moments that are too large, or that the real one lacks, and can choose the wrong order."], "caution": "The crystal's structure or ground state is in some doubt; see the notes after the results.", "values": {"filled_shells": {"Mn 3d": {"electrons_per_atom": 5.6, "centre_eV": -3.13, "lower_mark_eV": -4.7, "upper_mark_eV": -1.1}, "Rh 4d": {"electrons_per_atom": 8.4, "centre_eV": -2.76, "lower_mark_eV": -5.2, "upper_mark_eV": -0.8}, "As 4s": {"electrons_per_atom": 1.7, "centre_eV": -11.75, "lower_mark_eV": -13.1, "upper_mark_eV": -6.8}, "As 4p": {"electrons_per_atom": 3.8, "centre_eV": -3.98, "lower_mark_eV": -6.1, "upper_mark_eV": -0.8}}, "states_at_the_fermi_level_per_eV_per_atom": 0.6, "mean_states_per_eV_per_atom_in_ranges_from_the_fermi_level": {"−1.5 to 0 eV": 0.65, "−0.3 to 0 eV": 0.61, "0 to 0.3 eV": 0.44, "0 to 1.5 eV": 0.4}, "shares_at_the_fermi_level_percent": {"Rh 4d": 41, "As 4p": 29, "Ca 3d": 10, "Mn 3d": 9, "As 4s": 5, "the rest": 6}, "states_at_the_fermi_level_per_eV_per_atom_of_its_element": {"Ca 3d": 0.3, "Mn 3d": 0.51, "Rh 4d": 0.81, "As 4s": 0.076, "As 4p": 0.44}}, "structure": {"cell": {"a": 4.237, "c": 10.195}, "sites": [["Ca", "2g", 0, 0.5, 0.2569], ["Mn", "1a", 0, 0, 0], ["Rh", "1b", 0.5, 0.5, 0], ["Rh", "2g", 0, 0.5, 0.6182], ["As", "1c", 0.5, 0.5, 0.5], ["As", "1d", 0, 0, 0.5], ["As", "2g", 0, 0.5, 0.8597]], "relaxed_in": "r²SCAN", "starting_structure": "a calculated one from the Alexandria database"}, "ground_state": {"method": "r²SCAN", "program": "our DFT code", "energy_above_hull_meV_per_atom": 89, "magnetic_order": "antiferromagnetic"}, "notes_on_the_results": {"notes": ["Within 1.5 eV of the Fermi level the density of states, per eV and atom and averaged over about 0.1 eV, is highest (0.77) at the lower end of that range. Within 1.5 eV of the Fermi level it is lowest (0.33) at +0.90 eV.", "The remaining notes are on the crystal's structure and ground state.", "In its magnetic order, a distortion strains the crystal by up to 0.3% and shifts atoms by up to 0.02 Å, which is averaged out in the structure that is given."]}, "run_times": {"this_property": ["Our DFT code, r²SCAN single point with density of states, 2 runs (20 atoms, 225 k-points, 1,296-point k-mesh for the density of states, spin-polarised): 3.8 to 4.0 min each on 16 vCPUs (AMD EPYC).", "Of these, the runs added for the analysis of the shells (methods run: r²SCAN) used 61 vCPU-minutes.", "Of these, the runs added for the analysis of the Fermi level (methods run: r²SCAN) used 64 vCPU-minutes.", "A calculation may also rest on runs that weren't added for it."]}}